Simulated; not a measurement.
{"formula": "Co8Sn", "space_group": "I4/mmm", "property": "phonon-limited electrical resistivity", "method": {"name": "Harmonic phonons and their coupling to each spin's electrons by linear response in PBEsol, without spin–orbit coupling, and then the Boltzmann equation with the spins held in the ground state's order, whose result our own script scales to the converged plasma energies", "program": "dft", "known_error": "It leaves out magnons and disorder of the spins, and in our tests it gave 0.24 to 0.79 times the measured resistivities of seven magnets that are ordered at 300 K, and Fe's current a polarisation of 21%, against 77% measured in a film (arXiv:2412.20531)."}, "notes": ["The mesh of phonons stands for a supercell 15 Å wide.", "The resistivity that is given without an axis is the inverse of the conductivity's mean over directions, any mean free path is a mean too, and each plasma energy a root mean square.", "The current is shared between the spins by Ziman's formula, as if only phonons scattered, and no collision flipped a spin.", "Magnons and disorder of the spins are left out. They add to the resistivity and mix the two spins' currents, the more so the nearer the ordering temperature is, which isn't calculated here.", "A magnet's phonons are interpolated plainly, with no correction from the mesh for the Fermi surface, which can put λ a fifth or more off.", "These numbers are for spins that are held in order, which can itself make directions differ. If the real crystal orders only below 300 K, or not at all, then at 300 K its current isn't polarised, and any disordered moments may scatter more than the phonons do.", "It's in PBEsol since we don't run r²SCAN's linear response on magnets.", "The remaining notes are on the crystal's structure and ground state.", "r²SCAN puts the magnetic metals Cr, Fe and Co too low in energy beside many of their compounds, so one that has been made can seem unstable, most of all where that element is among its competing phases. r²SCAN puts grey tin, the reference for Sn, about 0.1 eV per atom too far below white tin, the metal (against the real difference in Mehl et al., arXiv:2010.07168). So a metal's formation energy can be about 0.1 eV too high for each Sn atom, as our fit to measured intermetallics also finds, with a wide scatter. That changes its energy above the hull only where elemental Sn is a competing phase.", "r²SCAN can give a metal moments that are too large, or that the real one lacks, and can choose the wrong order."], "caution": "Some of these results are doubtful; see the notes after them.", "values": {"resistivity_300K_microohm_cm": 6.0, "resistivity_by_axis_300K_microohm_cm": {"a": 5.9, "c": 6.1}, "current_weighted_mean_free_path_300K_nm": 27, "currents_spin_polarisation_towards_the_majority_percent": 94, "largest_size_of_that_polarisation_along_any_direction_percent": 97, "carriers_by_spin": {"majority": {"plasma_energy_eV": 4.2, "states_at_fermi_level_per_eV_per_atom": 0.22, "electron_phonon_coupling_lambda": 0.1, "transport_electron_phonon_coupling": 0.1}, "minority": {"plasma_energy_eV": 2.0, "states_at_fermi_level_per_eV_per_atom": 1.01, "electron_phonon_coupling_lambda": 0.7, "transport_electron_phonon_coupling": 0.78}}}, "structure": {"cell": {"a": 7.672, "c": 3.625}, "sites": [["Co", "8h", 0.3213, 0.3213, 0], ["Co", "8i", 0.3448, 0, 0], ["Sn", "2a", 0, 0, 0]], "relaxed_in": "r²SCAN", "starting_structure": "a calculated one from the Alexandria database"}, "ground_state": {"method": "r²SCAN", "program": "dft", "energy_above_hull_meV_per_atom": 96, "magnetic_order": "ferromagnetic"}, "notes_on_the_results": {"notes": ["The values aren't for the structure given, but for the one to which it relaxes again in PBEsol, where its volume is 4.5% smaller. The moments within its atoms' spheres are 22% below the ground state's, and its net moment is 11.17 μB per formula unit, against the ground state's 14.19.", "Any mean free path isn't scaled to the converged plasma energies, and its convergence wasn't checked. With an eighth of the points on the mesh for the Fermi surface, the resistivity differs by up to 6%. For a spin that carries much of the current, the density of states on the mesh for the Fermi surface is 4% below the converged one, so λ is probably about as much too low. The phonons' own mesh wasn't refined."]}, "run_times": {"this_property": ["PBEsol single point, 2 runs (9 atoms, spin-polarised): 8 s (81 k-points) and 32 s (1,029 k-points) on 4 vCPUs (Intel Xeon).", "PBEsol relaxation (9 atoms, 360 k-points, spin-polarised, 5 steps): 25 s on 4 vCPUs (Intel Xeon).", "PBEsol DFPT electron–phonon coupling with its ground state and Boltzmann resistivity (9 atoms, 192 k-points, 24-point q-mesh, 5,184-point fine k- and q-mesh, spin-polarised): 1.9 h on 60 vCPUs (Intel Xeon).", "Together these used 111 vCPU-hours."]}}